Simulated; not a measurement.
{"formula": "LaPdAs2", "space_group": "Cmcm", "property": "relaxed structure and formation energy", "method": {"name": "r²SCAN", "program": "dft", "known_error": "On compounds other than oxides and halides in our tests, it missed measured formation enthalpies by 0.06 eV per atom and volumes by 1.6% on average. Its competing phases and elements may have used any of our builds. Put on one zero, their energies agreed within 0.13 meV per atom in nine of ten, but about one magnetic run in fifty ended in another state."}, "notes": ["A learned potential took the relaxation's first steps, and DFT finished it. No distortion of lower symmetry was looked for, except any that an order of spins or orbitals brings, so the crystal may be unstable against one.", "The hull is built from a list of measured and predicted phases of these elements, in the same method. Most of those were relaxed by a learned potential and then loosely by DFT, which in a few left the potential's cell as it was.", "In our tests the cohesive energies of 22 transition metals missed by 0.4 eV per atom on average, and a compound carries its elements' errors in proportion.", "The states at the Fermi level are averaged over about 0.1 eV.", "A label such as As1 counts that element's sites, in the structure's order.", "The formation energy is relative to double hcp La, fcc Pd (ferromagnetic in r²SCAN, unlike the real metal; the moments lower that metal by about 10 meV per Pd atom) and black As (not its usual form)."], "caution": "Some of these results are doubtful; see the notes after them.", "values": {"formation_energy_eV_per_atom": -1.056, "energy_above_hull_meV_per_atom": 65, "cohesive_energy_eV_per_atom": 4.5, "band_gap_eV": 0.0, "states_at_fermi_level_per_eV_per_atom": 0.4, "unenhanced_sommerfeld_coefficient_mJ_per_K2_per_mol_of_atoms": 0.95, "density_g_per_cm3": 7.56, "volume_Å3_per_atom": 21.71, "magnetic_order": "none", "dimensions_of_bonding": 3, "is_polar": false, "nearest_neighbours_Å": {"Pd–As": 2.5, "La–As": 3.16}, "neighbours": {"La": "10 As at 3.16 to 3.50 Å and 5 Pd (1 at 3.42 and 4 at 3.47 Å)", "Pd": "5 As (1 at 2.50, 2 at 2.51 and 2 at 2.60 Å) and 5 La (1 at 3.42 and 4 at 3.47 Å) [distorted PdAs₅ square pyramid]", "As1": "1 Pd at 2.50 Å, 2 As at 2.59 Å and 6 La (2 at 3.20 and 4 at 3.50 Å)", "As2": "4 Pd (2 at 2.51 and 2 at 2.60 Å) and 4 La (2 at 3.16 and 2 at 3.37 Å)"}, "shortest_distances_of_other_pairs_Å": {"Pd–Pd": 3.93}, "lowest_mixture_of_other_formulas": [{"formula": "LaPd2As2", "space_group": "P4/nmm", "share_of_atoms": 0.417, "formation_energy_eV_per_atom": -1.013, "structure_is_by_analogy": true}, {"formula": "LaAs", "space_group": "Fm-3m", "share_of_atoms": 0.333, "formation_energy_eV_per_atom": -1.838, "structure_is_from": "the Materials Project"}, {"formula": "PdAs2", "space_group": "Pa-3", "share_of_atoms": 0.25, "formation_energy_eV_per_atom": -0.345, "structure_is_from": "the Materials Project"}], "energy_above_that_mixture_meV_per_atom": 65}, "structure": {"cell": {"a": 4.44, "b": 16.433, "c": 4.76}, "sites": [["La", "4c", 0, 0.1092, 0.25], ["Pd", "4c", 0, 0.3173, 0.25], ["As", "4c", 0, 0.4692, 0.25], ["As", "4c", 0, 0.7459, 0.25]], "relaxed_in": "r²SCAN", "before_relaxation": {"source": "a calculated one from the Alexandria database", "space_group": "Cmcm", "cell": {"a": 4.387, "b": 16.512, "c": 4.859}, "sites": [["La", "4c", 0, 0.1078, 0.25], ["Pd", "4c", 0, 0.3192, 0.25], ["As", "4c", 0, 0.4713, 0.25], ["As", "4c", 0, 0.7443, 0.25]]}}, "notes_on_the_results": {"notes": ["Through its 10 As, La shares faces with 6 La and 5 Pd, edges with 8 La, and corners with 4 La and 6 Pd. Through its 5 As, Pd shares faces with 5 La, edges with 4 Pd, and corners with 6 La and 4 Pd (Pd–As–Pd 124 to 133°).", "Learned potentials relaxed some other structures of this formula and put them higher, and DFT didn't calculate them, so one may still be lower. The nearest is in space group P4/nmm, and is estimated to lie about 45 meV per atom higher.", "The relaxed crystal is itself among the listed phases, one from Alexandria.", "No lower state came from starting with parallel or opposed spins."]}, "run_times": {"relaxation_and_ground_state": ["The learned potential PET-MAD, first guess at the structure, which DFT may not use (8 atoms): 11 s on 4 vCPUs (AMD EPYC).", "r²SCAN single point, 9 runs (8 atoms): from 11 s (216 k-points, light settings) to 27 s (216 k-points, spin-polarised, light settings) on 4 vCPUs (AMD EPYC), summing to 2.6 min.", "r²SCAN single point, 4 runs (16 atoms, spin-polarised, light settings): from 10 s (108 k-points) to 19 s (144 k-points) on 16 vCPUs (AMD EPYC), summing to 55 s.", "r²SCAN relaxation, 2 runs (8 atoms): 12 s (216 k-points, 8 steps) and 18 s (480 k-points, 7 steps) on 16 vCPUs (AMD EPYC).", "r²SCAN single point with band energies (8 atoms, 280 k-points, bands at 228 k-points): 12 s on 16 vCPUs (AMD EPYC).", "Together these used 37 vCPU-minutes."]}}